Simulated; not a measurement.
{"formula": "Pb6AmF15", "space_group": "R3m", "property": "relaxed structure and formation energy", "method": {"name": "r²SCAN", "program": "dft", "known_error": "On compounds of Pa to Cm in our tests, with or without rVV10, it missed over 50 measured formation enthalpies by 0.07 to 0.08 eV per atom and 147 volumes by 2.2% on average."}, "notes": ["DFT took every step of the relaxation. No distortion of lower symmetry was looked for, except any that an order of spins or orbitals brings, so the crystal may be unstable against one.", "The values with spin–orbit coupling rest on a further run, with no atom moved and the spins started along c. All the others leave it out. With Pa to Cm we haven't tested the coupling's effect on the formation energy against measurement, and it can differ much between functionals and between programs.", "The hull is built from a list of measured and predicted phases of these elements, in the same method. Most of those were relaxed by a learned potential and then loosely by DFT, which in a few left the potential's cell as it was.", "In our tests the cohesive energies of Th to Cm missed by up to 1 eV per atom.", "Without spin–orbit coupling, which lowers free atoms of Tl, Pb, Bi and Po, the cohesive energy is too high.", "The density takes Am's mass number as 243.", "A label such as Pb1 counts that element's sites, in the structure's order.", "The formation energy is relative to fcc Pb, distorted double hcp Am (antiferromagnetic in r²SCAN, unlike the real metal) and F₂ molecules.", "Nearly all the compounds of Am from which the hull is built are copies of like elements' compounds, so a missing competing phase is likelier than usual.", "A partly filled 5f shell has several states in r²SCAN, and a calculation can end in one that is up to 0.1 eV per atom above the lowest, with another gap and another ranking of the magnetic orders. In our tests against measurement, r²SCAN bound trivalent americium too weakly, by about 0.8 eV for each Am atom, and tetravalent by 0.4. So it can make americium divalent where it really isn't.", "The moments on americium are the spins alone, without the orbital moment. In trivalent americium, the usual kind, the orbital moment cancels the spin, so americium may really have no moment.", "Americium has no stable isotope, so this crystal is radioactive.", "With spin–orbit coupling a gap in r²SCAN is usually too narrow, so it needn't be nearer the real one than the gap without.", "r²SCAN can choose the wrong magnetic order, or give one to a crystal that really has none."], "caution": "Some of these results are doubtful; see the notes after them.", "structure": {"cell": {"a": 4.141, "c": 72.245}, "sites": [["Pb", "3a", 0, 0, 0], ["Pb", "3a", 0, 0, 0.141], ["Pb", "3a", 0, 0, 0.2848], ["Pb", "3a", 0, 0, 0.4266], ["Pb", "3a", 0, 0, 0.5704], ["Pb", "3a", 0, 0, 0.8558], ["Am", "3a", 0, 0, 0.7154], ["F", "3a", 0, 0, 0.033], ["F", "3a", 0, 0, 0.0664], ["F", "3a", 0, 0, 0.1069], ["F", "3a", 0, 0, 0.1776], ["F", "3a", 0, 0, 0.2499], ["F", "3a", 0, 0, 0.3223], ["F", "3a", 0, 0, 0.3837], ["F", "3a", 0, 0, 0.4617], ["F", "3a", 0, 0, 0.5351], ["F", "3a", 0, 0, 0.6062], ["F", "3a", 0, 0, 0.6818], ["F", "3a", 0, 0, 0.7487], ["F", "3a", 0, 0, 0.8201], ["F", "3a", 0, 0, 0.8919], ["F", "3a", 0, 0, 0.9636]], "relaxed_in": "r²SCAN", "before_relaxation": {"source": "a guess, made by putting other elements into another crystal's structure, with its cell estimated from like compounds, by learned potentials and a fit to DFT's volumes", "space_group": "Cm", "cell": {"a": 7.144, "b": 4.164, "c": 24.291, "beta": 95.87}, "sites": [["Pb", "2a", 0, 0, 0], ["Pb", "2a", 0.11, 0, 0.4219], ["Pb", "2a", 0.2456, 0, 0.8501], ["Pb", "2a", 0.374, 0, 0.2794], ["Pb", "2a", 0.5314, 0, 0.7078], ["Pb", "2a", 0.8205, 0, 0.5647], ["Am", "2a", 0.717, 0, 0.1447], ["F", "2a", 0.0371, 0, 0.0975], ["F", "2a", 0.0835, 0, 0.3198], ["F", "2a", 0.0917, 0, 0.1972], ["F", "2a", 0.1433, 0, 0.5302], ["F", "2a", 0.2089, 0, 0.7467], ["F", "2a", 0.3239, 0, 0.9696], ["F", "2a", 0.3914, 0, 0.1475], ["F", "2a", 0.4289, 0, 0.3854], ["F", "2a", 0.4985, 0, 0.6019], ["F", "2a", 0.5622, 0, 0.8134], ["F", "2a", 0.6839, 0, 0.0452], ["F", "2a", 0.7457, 0, 0.2429], ["F", "2a", 0.7865, 0, 0.4587], ["F", "2a", 0.8538, 0, 0.6728], ["F", "2a", 0.921, 0, 0.885]]}}, "values": {"formation_energy_eV_per_atom": -2.802, "energy_above_hull_meV_per_atom": 23, "cohesive_energy_eV_per_atom": 4.27, "band_gap_eV": 0.71, "gap_is_direct": false, "least_direct_gap_eV": 0.76, "density_g_per_cm3": 8.22, "volume_Å3_per_atom": 16.26, "magnetic_order": "ferromagnetic", "kind_of_order_is_decided_in_this_method": false, "net_moment_μB_per_formula_unit": 6.0, "formation_energy_with_spin_orbit_eV_per_atom": -2.701, "band_gap_with_spin_orbit_eV": 0.59, "dimensions_of_bonding": 3, "is_polar": true, "nearest_neighbours_Å": {"Am–F": 2.39, "Pb–F": 2.39, "F–F": 2.41}, "neighbours": {"Pb1, Pb2, Pb3, Pb5 and Pb6": "8 F at 2.39 to 2.71 Å [PbF₈ cube]", "Pb4": "7 F (3 at 2.52, 1 at 2.54 and 3 at 2.59 Å) [4 more F at 3.08 to 3.10 Å]", "Am": "11 F at 2.39 to 2.71 Å", "F1": "1 Pb at 2.39 Å and 3 Am at 2.65 Å", "F2": "1 F at 2.41 Å and 3 Am at 2.71 Å", "F3, F4, F5, F6, F8, F9, F10, F13, F14 and F15": "4 Pb at 2.46 to 2.71 Å", "F7": "3 Am at 2.39 Å", "F11 and F12": "1 Am at 2.41 to 2.43 Å and 3 Pb at 2.52 to 2.63 Å"}, "lowest_mixture_of_other_formulas": [{"formula": "PbF2", "space_group": "Fm-3m", "share_of_atoms": 0.818, "formation_energy_eV_per_atom": -2.557, "structure_is_from": "the Materials Project"}, {"formula": "AmF3", "space_group": "P6_3cm", "share_of_atoms": 0.182, "formation_energy_eV_per_atom": -4.032, "structure_is_by_analogy": true}], "energy_above_that_mixture_meV_per_atom": 23}, "notes_on_the_results": {"notes": ["The crystal's relaxation began in space group Cm with 22 atoms in the primitive cell, and ended within 0.03 Å of the higher symmetry of space group R3m.", "Through its 8 F, Pb1 shares edges with 9 Pb and 3 Am. Through their 8 F, Pb2, Pb3, Pb5 and Pb6 each share edges with 12 Pb. Through its 7 F, Pb4 shares edges with 9 Pb, and corners with 3 Am. Through its 11 F, Am shares faces with 6 Am, edges with 3 Pb, and corners with 3 Pb.", "No other structure of this formula was found to lie lower.", "The magnetic order is undecided, since the lowest states are too close to rank with confidence.", "The band gap is indirect, from a point near k = (0.33, 0.33, 0.5) to Γ. Both edges of the gap belong to the majority spin. The least direct gap within one spin lies at a point near k = (0.12, 0.12, 0). r²SCAN puts the filled 5f levels of americium too high and the empty ones too low, so the real gap may be much wider than r²SCAN's, as it was by 1.5 to 2 eV in our tests of three dioxides. Here k is in the reciprocal axes of the conventional cell.", "Spin–orbit coupling changes the gap by at most a third, and on average narrows the direct gaps by under a third of the least one, so the bands are taken not to be inverted by it."]}, "run_times": {"relaxation_and_ground_state": ["r²SCAN single point, 10 runs (spin-polarised): from 54 s (22 atoms, 35 k-points) to 5.6 min (88 atoms, 16 k-points, light settings) on 16 vCPUs (Intel Xeon), summing to 22 min.", "r²SCAN relaxation, 6 runs (spin-polarised): from 2.9 min (22 atoms, 60 k-points, 6 steps) to 28 min (44 atoms, 49 k-points, 16 steps) on 16 vCPUs (Intel Xeon), summing to 59 min.", "r²SCAN single point with band energies, 3 runs (22 atoms, spin-polarised): from 83 s (36 k-points, bands at 18 k-points) to 9.7 min (162 k-points, bands at 44 k-points) on 16 vCPUs (Intel Xeon), summing to 17 min.", "r²SCAN+SOC single point with band energies, 2 runs (22 atoms, 36 k-points): 18 min (bands at 18 k-points) and 43 min (with a search for the band edges over many further k-points) on 16 vCPUs (Intel Xeon).", "Together these used 42 vCPU-hours."]}}